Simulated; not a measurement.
{"formula": "Ac2NbVO6", "space_group": "R-3", "property": "refractive index and optical absorption", "method": {"name": "r²SCAN+U by independent particles, moved to HSE06's gap, without excitons, local fields, phonons or spin–orbit coupling", "program": "dft", "known_error": "We have no test on magnets, and in our tests on 54 other crystals with direct gaps over 1.2 eV, it missed the refractive index measured below the gap by 3% on average."}, "notes": ["Spin–orbit coupling, which is left out, may change the gap and this spectrum.", "The onsets share the error of HSE06's gap. In our tests on 44 magnetic insulators of 3d metals, HSE06 missed the measured gap, mostly an edge of absorption, by 0.7 eV on average, and was usually too wide.", "Coordinates of k are in the reciprocal axes of the conventional cell.", "The remaining notes are on the crystal's structure and ground state.", "r²SCAN+U can choose the wrong magnetic order, or give one to a crystal that really has none."], "caution": "Some of these results are doubtful; see the notes after them.", "values": {"refractive_index_at_long_wavelengths": 2.44, "electronic_permittivity": 5.93, "refractive_index_at_589_nm": 2.67, "refractive_index_at_589_nm_by_polarisation": {"across c": 2.72, "along c": 2.56}, "birefringence_at_long_wavelengths": 0.01, "birefringence_at_589_nm": 0.153, "abbe_number": null, "onset_of_direct_absorption_at_1_per_μm_eV": 1.9, "onset_above_band_gap_eV": 0.51, "onset_of_direct_absorption_at_10_per_μm_eV": 1.97, "direct_absorption_at_589_nm_per_μm": 39, "efficiency_of_an_ideal_solar_cell_0.5_μm_thick_by_direct_absorption_percent": 13.5}, "structure": {"cell": {"a": 5.88, "c": 13.551}, "sites": [["Ac", "6c", 0, 0, 0.2491], ["Nb", "3a", 0, 0, 0], ["V", "3b", 0, 0, 0.5], ["O", "18f", 0.003, 0.4332, 0.7478]], "relaxed_in": "r²SCAN+U (U = 1 eV on V)", "starting_structure": "a calculated one from the Alexandria database"}, "ground_state": {"method": "r²SCAN+U", "program": "dft", "energy_above_hull_meV_per_atom": 33, "magnetic_order": "ferrimagnetic"}, "notes_on_the_results": {"notes": ["Every transition is moved up by 1.09 eV, which makes the least direct gap 1.90 eV, as in HSE06. The band gap in HSE06 is 1.39 eV, and without phonons nothing is absorbed between the two.", "The transition across r²SCAN+U's least direct gap, at a point near k = (0.17, −0.07, 1.43), is weak: its Kane energy 2|p|²/m is 0.03 eV, as a mean over polarisations (0.02 across c and 0.04 along c). No transition at that point up to 3.0 eV higher has a mean Kane energy of 1 eV. But absorption is strong just above that gap, so the transition across the least direct gap doesn't describe the edge.", "Up to 9 eV, the mean ε₂, smoothed by 0.1 eV, has peaks of 5.1 at 2.1 eV, 6.3 at 3.0 eV, 1.6 at 4.7 eV and 4.5 at 6.9 eV.", "Light of 589 nm lies above the direct gap, so the index there is the real part of a complex one, which we haven't tested and which can change fast with the wavelength. The mean index doesn't rise from 656 nm to 486, where it is 3.19 and 2.58, so it has no Abbe number.", "Sunlight (AM1.5G) offers 33.4 mA/cm² above the band gap of 1.39 eV, of which a film 500 nm thick on a mirror, with no reflection at its front, absorbs 13.7 by direct transitions. With only the radiative loss of a perfect absorber with that gap, a film's efficiency would be 13.5%. With so indirect a gap a real film also absorbs with a phonon's help, as silicon does, and could be far more efficient. That is as uncertain as the absorption near the edge.", "The shift exceeds the gap that it corrects, so the strength of the absorption near the edge is uncertain. Where that absorption is strong, the index is uncertain too, even at long wavelengths. In a magnet one shift for all transitions is crude, and those within an ion's own shell, which colour many such crystals, are missing.", "HSE06 can hold up moments and open a false gap in a compound of a 4d or 5d metal that is really a metal, as many ruthenates and molybdates are.", "The remaining notes are on the crystal's structure and ground state.", "The lowest calculated mixture of competing phases rests on the fitted energy of V, with which that metal's compounds are usually off by 0.1 eV for each of its atoms, and seldom by over 0.3. Alloys and other metal-rich compounds of V are left out in r²SCAN+U, and one of them might lower the mixture.", "The crystal has moments on Nb, which has no U, and in our tests on such compounds the gap in r²SCAN+U was typically a third of HSE06's."]}, "run_times": {"this_property": ["HSE06 single point with band energies (10 atoms, 4×4×4 k-mesh, bands at 3 k-points, spin-polarised): 54 s on 16 vCPUs (Intel Xeon).", "r²SCAN+U single point with independent-particle optics, 2 runs (10 atoms, 324 k-points, spin-polarised): 13 s (1 k-point for the optics, 48 empty bands) and 4.4 min (64 empty bands, k·p interpolation between the k-points) on 16 vCPUs.", "Together these used 88 vCPU-minutes."]}}